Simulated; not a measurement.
{"formula": "BaMg4Au", "space_group": "Pmma", "property": "electric field gradients and quadrupole couplings", "method": {"name": "r²SCAN", "program": "dft", "known_error": "These runs use's own PAW data, which differ from the ground state's."}, "notes": ["The gradients are for atoms at rest. Vzz is the tensor's principal value of largest size. A coupling is the size of eQVzz/h, for the isotope's tabulated quadrupole moment Q (Stone, IAEA, INDC(NDS)-0833, 2021). A site's number counts its element's sites in the structure's order.", "Spin–orbit coupling is left out, which can move the gradients at and beside Au. In our tests it moved some heavy elements' by next to nothing, and Bi's in Bi₂Se₃ by over half."], "caution": "Some of these results are doubtful; see the notes after them.", "structure": {"cell": {"a": 8.908, "b": 4.46, "c": 8.22}, "sites": [["Ba", "2e", 0.25, 0, 0.4082], ["Mg", "2a", 0, 0, 0], ["Mg", "2f", 0.25, 0.5, 0.0438], ["Mg", "4j", 0.0688, 0.5, 0.7267], ["Au", "2e", 0.25, 0, 0.8175]], "relaxed_in": "r²SCAN", "starting_structure": "a calculated one from the Alexandria database"}, "values": {"sites": {"Ba": {"Vzz_1e21_V_per_m2": -5.07, "asymmetry": 0.87, "isotope": "137Ba", "quadrupole_coupling_size_MHz": 29.0, "highest_NQR_line_MHz": 16.2}, "Mg1": {"Vzz_1e21_V_per_m2": -2.43, "asymmetry": 0.16, "isotope": "25Mg", "quadrupole_coupling_size_MHz": 11.7, "highest_NQR_line_MHz": 3.5}, "Mg2": {"Vzz_1e21_V_per_m2": 0.44, "asymmetry": 0.87, "isotope": "25Mg", "quadrupole_coupling_size_MHz": 2.11, "highest_NQR_line_MHz": 0.569}, "Mg3": {"Vzz_1e21_V_per_m2": 1.06, "asymmetry": 0.08, "isotope": "25Mg", "quadrupole_coupling_size_MHz": 5.08, "highest_NQR_line_MHz": 1.52}, "Au": {"Vzz_1e21_V_per_m2": 7.39, "asymmetry": 0.42, "Vzz_axis": "along c", "isotope": "197Au", "quadrupole_coupling_size_MHz": 97.8, "highest_NQR_line_MHz": 50.3}}}, "ground_state": {"method": "r²SCAN", "program": "dft", "energy_above_hull_meV_per_atom": 15, "magnetic_order": "none"}, "notes_on_the_results": {"notes": ["By Löwdin's projections in the DFT code, Au's d orbitals hold 9.80 electrons, and dxy + dx²−y² − (dxz + dyz)/2 − dz² is 0.00, with z along the axis of Vzz. These counts move charge from anions to cations, so they compare only between sites with like neighbours, and to about 0.03 electron. A positive imbalance makes Vzz more positive, but uneven p orbitals, which aren't counted, often outweigh it.", "The gradient at Au is less sure than the known error says. Those of linear gold(I) were 11 to 38% too small, and those of square-planar gold(III) up to 1.9 mm/s off, most of all where the measured one is near zero.", "At Ba, Mg1, Mg2 and Mg3, a coarser mesh of k-points may change the gradient by up to a quarter, or by 0.04 × 10²¹ V/m² where it is small.", "Where the asymmetry is near 1, Vzz's sign and axis say little."]}, "run_times": {"this_property": ["r²SCAN single point with electric field gradients (12 atoms, 600 k-points): 52 s on 4 vCPUs (Intel Xeon).", "r²SCAN single point with electric field gradients on a coarser k-mesh as a check (12 atoms, 270 k-points): 38 s on 4 vCPUs (Intel Xeon).", "r²SCAN single point (12 atoms, 270 k-points): 15 s on 16 vCPUs (AMD EPYC).", "Together these used 10 vCPU-minutes."]}}